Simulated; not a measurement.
{"formula": "ScCo4Sn2Ge4", "space_group": "I-42m", "property": "relaxed structure and formation energy", "method": {"name": "r²SCAN", "program": "dft", "known_error": "On alloys and other crystals with few anions or none in our tests, it missed measured formation enthalpies by 0.05 eV per atom and volumes by 1.5% on average. Its competing phases and elements may have used any of our builds. Put on one zero, their energies agreed within 0.13 meV per atom in nine of ten, but about one magnetic run in fifty ended in another state."}, "notes": ["A learned potential took the relaxation's first steps, and DFT finished it. No distortion of lower symmetry was looked for, except any that an order of spins or orbitals brings, so the crystal may be unstable against one.", "The values with spin–orbit coupling rest on a further run, with no atom moved. All the others leave it out.", "The hull is built from a list of measured and predicted phases of these elements, in the same method. Most of those were relaxed by a learned potential and then loosely by DFT, which in a few left the potential's cell as it was.", "In our tests the cohesive energies of 22 transition metals missed by 0.4 eV per atom on average, and a compound carries its elements' errors in proportion.", "The states at the Fermi level are averaged over about 0.1 eV.", "Our list of phases has no other structure of this formula, so none was compared.", "r²SCAN puts the magnetic metals Cr, Fe and Co too low in energy beside many of their compounds, so one that has been made can seem unstable, most of all where that element is among its competing phases. In our tests, the formation energies of CoSb, Co₂P, Zr₂Co, HfCo₂, FeGe, FeSi and Cr₃Si lay about 0.1 to 0.2 eV per atom above measured ones, but those of Pt's alloys with Cr or Fe (CrPt₃, FePt, FePt₃ and Fe₃Pt) lay about as far below. r²SCAN puts grey tin, the reference for Sn, about 0.1 eV per atom too far below white tin, the metal (against the real difference in Mehl et al., arXiv:2010.07168). So a metal's formation energy can be about 0.1 eV too high for each Sn atom, as our fit to measured intermetallics also finds, with a wide scatter. That changes its energy above the hull only where elemental Sn is a competing phase."], "structure": {"cell": {"a": 6.482, "c": 8.317}, "sites": [["Sc", "2a", 0, 0, 0], ["Co", "8i", 0.1708, 0.1708, 0.4113], ["Sn", "4c", 0, 0.5, 0], ["Ge", "8i", 0.1688, 0.1688, 0.7028]], "relaxed_in": "r²SCAN", "before_relaxation": {"source": "a calculated one from the Open Quantum Materials Database", "space_group": "I-42m", "cell": {"a": 6.535, "c": 8.418}, "sites": [["Sc", "2a", 0, 0, 0], ["Co", "8i", 0.1706, 0.1706, 0.4126], ["Sn", "4c", 0, 0.5, 0], ["Ge", "8i", 0.1684, 0.1684, 0.705]]}}, "values": {"formation_energy_eV_per_atom": -0.164, "energy_above_hull_meV_per_atom": 86, "cohesive_energy_eV_per_atom": 4.25, "band_gap_eV": 0.0, "states_at_fermi_level_per_eV_per_atom": 0.44, "unenhanced_sommerfeld_coefficient_mJ_per_K2_per_mol_of_atoms": 1.03, "density_g_per_cm3": 7.68, "volume_Å3_per_atom": 15.88, "magnetic_order": "none", "formation_energy_with_spin_orbit_eV_per_atom": -0.164, "band_gap_with_spin_orbit_eV": 0.0, "states_at_fermi_level_with_spin_orbit_per_eV_per_atom": 0.44, "dimensions_of_bonding": 3, "is_polar": false, "nearest_neighbours_Å": {"Co–Ge": 2.27, "Co–Sn": 2.51, "Sc–Ge": 2.92}, "neighbours": {"Sc": "8 Ge (4 at 2.92 and 4 at 3.47 Å), 4 Co at 3.11 Å and 4 Sn at 3.24 Å", "Co": "4 Ge (1 at 2.27, 2 at 2.40 and 1 at 2.42 Å), 2 Sn at 2.51 Å, 2 Co at 2.66 Å and 1 Sc at 3.11 Å", "Sn": "4 Co at 2.51 Å, 4 Ge at 2.94 Å and 2 Sc at 3.24 Å", "Ge": "4 Co (1 at 2.27, 2 at 2.40 and 1 at 2.42 Å), 2 Sc at 2.92 and 3.47 Å, 2 Sn at 2.94 Å and 1 Ge at 3.10 Å [2 more Sn at 3.45 Å]"}, "lowest_mixture_of_other_formulas": [{"formula": "CoGe", "space_group": "Pnma", "share_of_atoms": 0.409, "formation_energy_eV_per_atom": -0.104, "structure_is_by_analogy": true}, {"formula": "Sc4Co7Ge6", "space_group": "Im-3m", "share_of_atoms": 0.386, "formation_energy_eV_per_atom": -0.536, "structure_is_from": "the Materials Project"}, {"formula": "Sn", "share_of_atoms": 0.182}, {"formula": "Ge", "share_of_atoms": 0.023}], "energy_above_that_mixture_meV_per_atom": 86}, "notes_on_the_results": {"notes": ["The formation energy is relative to hcp Sc (ferromagnetic in r²SCAN, unlike the real metal; the moments lower that metal by about 40 meV per Sc atom), ferromagnetic fcc Co (lower in r²SCAN than its usual form), grey Sn and diamond Ge.", "No lower state came from starting with parallel or opposed spins."]}, "run_times": {"relaxation_and_ground_state": ["The learned potential PET-OMat, first guess at the structure, which DFT may not use (11 atoms): 12 s on 4 vCPUs (AMD EPYC).", "r²SCAN single point, 7 runs (11 atoms): from 10 s (192 k-points, light settings) to 27 s (8×8×8 k-mesh) on 4 vCPUs (AMD EPYC), summing to 2.3 min.", "r²SCAN single point, 4 runs (spin-polarised, light settings): from 17 s (11 atoms, 192 k-points) to 27 s (22 atoms, 96 k-points) on 16 vCPUs, summing to 85 s.", "r²SCAN relaxation (11 atoms, 192 k-points, 6 steps): 22 s on 4 vCPUs (AMD EPYC).", "r²SCAN single point with band energies (11 atoms, 7×7×7 k-mesh, bands at 114 k-points): 16 s on 16 vCPUs (AMD EPYC).", "r²SCAN single point with density of states (11 atoms, 5×5×5 k-mesh, 10×10×10 k-mesh for the density of states): 26 s on 4 vCPUs (AMD EPYC).", "r²SCAN+SOC single point with density of states (11 atoms, 5×5×5 k-mesh, 10×10×10 k-mesh for the density of states): 38 s on 16 vCPUs (AMD EPYC).", "Together these used 50 vCPU-minutes."]}}